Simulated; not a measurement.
{"formula": "Rb2Na3InO4", "space_group": "Pnnm", "property": "electric field gradients and quadrupole couplings", "method": {"name": "r²SCAN", "program": "dft", "known_error": "In our tests on 74 crystals, 83 quadrupole couplings of various elements lay typically 10% from the measured ones, and within 25% four times in five, though small ones can be far off."}, "notes": ["The gradients are for atoms at rest. Vzz is the tensor's principal value of largest size. A coupling is the size of eQVzz/h, for the isotope's tabulated quadrupole moment Q (Stone, IAEA, INDC(NDS)-0833, 2021). A site's number counts its element's sites in the structure's order.", "Spin–orbit coupling is left out, which can move the gradients at and beside In. In our tests it moved some heavy elements' by next to nothing, and Bi's in Bi₂Se₃ by over half.", "The remaining notes are on the crystal's structure and ground state.", "The gap in r²SCAN is typically 20 to 30% too narrow, by our tests."], "caution": "Some of these results are doubtful; see the notes after them.", "structure": {"cell": {"a": 9.608, "b": 9.785, "c": 7.424}, "sites": [["Rb", "4e", 0, 0, 0.2451], ["Rb", "4g", 0.2668, 0.2575, 0], ["Na", "4g", 0.2642, 0.9175, 0], ["Na", "8h", 0.0183, 0.3532, 0.2493], ["In", "4g", 0.2229, 0.6273, 0], ["O", "4g", 0.0629, 0.7741, 0], ["O", "4g", 0.4169, 0.7248, 0], ["O", "8h", 0.1925, 0.5175, 0.2351]], "relaxed_in": "r²SCAN", "starting_structure": "a calculated one from the Materials Project"}, "values": {"sites": {"Rb1": {"Vzz_1e21_V_per_m2": 5.23, "asymmetry": 0.55, "isotope": "87Rb", "quadrupole_coupling_size_MHz": 16.9, "highest_NQR_line_MHz": 8.87}, "Rb2": {"Vzz_1e21_V_per_m2": -3.43, "asymmetry": 0.12, "isotope": "87Rb", "quadrupole_coupling_size_MHz": 11.1, "highest_NQR_line_MHz": 5.54}, "Na1": {"Vzz_1e21_V_per_m2": 1.5, "asymmetry": 0.86, "isotope": "23Na", "quadrupole_coupling_size_MHz": 3.77, "highest_NQR_line_MHz": 2.1}, "Na2": {"Vzz_1e21_V_per_m2": 1.5, "asymmetry": 0.54, "isotope": "23Na", "quadrupole_coupling_size_MHz": 3.77, "highest_NQR_line_MHz": 1.98}, "In": {"Vzz_1e21_V_per_m2": 3.66, "asymmetry": 0.98, "isotope": "115In", "quadrupole_coupling_size_MHz": 68.2, "highest_NQR_line_MHz": 10.4}, "O1": {"Vzz_1e21_V_per_m2": 6.04, "asymmetry": 0.07, "isotope": "17O", "quadrupole_coupling_size_MHz": 3.74, "highest_NQR_line_MHz": 1.12}, "O2": {"Vzz_1e21_V_per_m2": 6.97, "asymmetry": 0.02, "isotope": "17O", "quadrupole_coupling_size_MHz": 4.31, "highest_NQR_line_MHz": 1.29}, "O3": {"Vzz_1e21_V_per_m2": 6.28, "asymmetry": 0.21, "isotope": "17O", "quadrupole_coupling_size_MHz": 3.89, "highest_NQR_line_MHz": 1.16}}}, "ground_state": {"method": "r²SCAN", "program": "dft", "energy_above_hull_meV_per_atom": 0, "magnetic_order": "none"}, "notes_on_the_results": {"notes": ["By Löwdin's projections, In's p orbital along the axis of Vzz holds 0.47 electrons, and the two across it 0.47 each on average. These counts move charge from anions to cations, so they compare only between sites with like neighbours, and to about 0.03 electron. In our tests an imbalance of under 0.2 electron followed the gradient poorly.", "Where the asymmetry is near 1, Vzz's sign and axis say little."]}, "run_times": {"this_property": ["r²SCAN single point with electric field gradients (40 atoms, 54 k-points): 17 s on 16 vCPUs (AMD EPYC).", "r²SCAN single point (40 atoms, 54 k-points): 27 s on 16 vCPUs (AMD EPYC).", "Together these used 12 vCPU-minutes."]}}